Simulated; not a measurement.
{"formula": "LiInSe2", "space_group": "Pna2_1", "property": "point defect", "of": {"defect": "interstitial Se"}, "method": {"name": "r²SCAN+rVV10 supercell at one k-point, searched from several starting structures in PBEsol, corrected for its size, and set against HSE06's band edges", "program": "VASP 6.6.1, with our DFT code for the band edges and the permittivity, and pydefect 0.10.1 for the correction"}, "notes": ["Charges from +2 to −2 were calculated, in a supercell of 48 atoms whose images lie 9.9 Å apart. There, at one mean-value k-point, away from Γ, VASP relaxed 16 defect structures with PBEsol, and then, with r²SCAN+rVV10, the best at each charge that the defect held. A relaxation stops, often at its first step in the second functional, once it is predicted to gain under 4 meV more in the first or 8 meV in the second, and that gain is counted. One that runs out of steps may have up to 50 meV left. The size correction (after Kumagai and Oba) uses a static permittivity of 7.5 to 8.4 by axis.", "The remaining notes are on the crystal's structure and ground state.", "The gap in r²SCAN+rVV10 is typically 20 to 30% too narrow, by our tests."], "caution": "Some of these results are doubtful; see the notes after them.", "values": {"host_band_gap_eV": 2.66, "stable_charges": [2, 1, 0, -2], "transition_levels": [{"charges": "+2/+1", "above_valence_band_eV": 0.29, "below_conduction_band_eV": 2.37}, {"charges": "+1/0", "above_valence_band_eV": 0.56, "below_conduction_band_eV": 2.1}, {"charges": "0/-2", "above_valence_band_eV": 2.41, "below_conduction_band_eV": 0.25}], "formation_energy_with_fermi_level_at_valence_band_top_eV": {"+2": 0.51, "+1": 0.8, "0": 1.36, "-2": 6.17}, "formation_energy_with_fermi_level_in_mid_gap_eV": 1.36, "growth_for_these_energies": {"favours_the_defect": "most", "chemical_potentials_from_elements_at_0_K_eV": {"Se": 0.0}, "in_equilibrium_with": ["elemental Se"]}, "opposite_growth": {"chemical_potentials_from_elements_at_0_K_eV": {"Se": -1.32}, "in_equilibrium_with": ["elemental In", "solid Li₂Se from the Materials Project"], "adds_to_formation_energy_eV": 1.32}, "unpaired_electrons": {"+2": 0, "+1": 1, "0": 0, "-2": 0}, "capture_of_a_carrier": {"charge_before": 1, "captures": "electron", "zero_phonon_line_eV": 2.1, "relaxation_energy_eV": 0.46, "mean_phonon_energy_meV": null, "huang_rhys_factor": null, "classical_barrier_to_nonradiative_capture_eV": null, "emission_peak_if_radiative_eV": 1.64, "emission_width_at_300_K_eV": 0.38}}, "structure": {"cell": {"a": 7.22, "b": 8.419, "c": 6.824}, "sites": [["Li", "4a", 0.0872, 0.1233, 0], ["In", "4a", 0.0802, 0.6257, 0.0019], ["Se", "4a", 0.0811, 0.6307, 0.3823], ["Se", "4a", 0.0824, 0.121, 0.3722]], "relaxed_in": "r²SCAN+rVV10", "starting_structure": "a calculated one from the Materials Project"}, "ground_state": {"method": "r²SCAN+rVV10", "program": "our DFT code", "energy_above_hull_meV_per_atom": 0, "magnetic_order": "none"}, "notes_on_the_results": {"notes": ["Aligned by the mean electrostatic potential, HSE06's valence-band top lies 0.29 eV below r²SCAN+rVV10's, and its conduction-band bottom 0.19 eV above r²SCAN+rVV10's, whose gap is 2.17 eV with the supercell's settings. Unless it is said below, a deep level stays put while those edges move, so its depth changes by that edge's shift.", "The level (0/−2) takes more than one electron at once (negative U), and there the charge −1 lies 0.30 eV higher with its hole self-trapped (and its self-interaction taken out).", "At a charge of −2, it has 3 Li at 2.53 to 2.78 Å, 3 In at 2.68 to 2.81 Å and 1 Se at 3.08 Å, and 2 Se atoms have moved 0.6 to 0.7 Å away from it. At a charge of 0, it has 1 Se at 2.37 Å, 1 In at 2.53 Å and 1 Li at 2.56 Å, and one Se atom has moved 1.2 Å away from it. At a charge of +1, with one unpaired electron and 67% of the atoms' spin on two Se, it has 1 Se at 2.32 Å, 1 In at 2.64 Å and 1 Li at 2.68 Å, and one Se atom has moved 1.1 Å away from it. At a charge of +2, it has 3 Se at 2.42 to 2.80 Å and 1 Li at 2.53 Å, and one Se atom has moved 0.8 Å away from it.", "At a charge of +1 the defect can capture an electron from the conduction-band bottom, which frees 2.10 eV. The atoms then rearrange, by 51.7 amu^½ Å in mass-weighted distance, and give 0.46 eV to phonons, so the emission peaks at 1.64 eV. Of that relaxation, 0.11 eV is the correction for the cell's size, mostly for the ions' polarisation beyond it. The motion and its forces are only those within the cell. An atom moves by 1.5 Å or more, so that distance is too long if a like site lies nearer. By the forces that set off that motion, the phonons' mean energy is 23 meV, and so the Huang–Rhys factor is 20. That makes the band 0.25 eV wide at half its height in the cold, and 0.38 eV at 300 K. The two states' parabolas cross 1.4 eV up, which is the classical barrier to capture without light. Any error in HSE06's gap passes into these energies. One pair of parabolas doesn't describe so long a move, so the phonons' energy, the Huang–Rhys factor and the barrier can't be trusted. In our tests in GaN, this method's emission peaks were 0.15 to 0.9 eV too low.", "That near the valence-band top, and at so high a charge, (+2/+1) may not lie in the gap at all, given the error of the correction for the cell's size. That near the conduction-band bottom, and at so high a charge, (0/−2) may not lie in the gap at all, given the error of the correction for the cell's size.", "With the Fermi level at the valence-band top, the formation energy is 4.06 eV at a charge of −1. By these runs that charge is never stable.", "The level (+2/+1) lies inside r²SCAN's own valence band, and would leave the gap if it moved with that edge to HSE06's. Each charge's spin was chosen at a k-point that splits degenerate levels, and in PBEsol unless another came close there, so a higher one may be the true one. Only its likeliest places were calculated, so a lower one may have been missed. Only the nearest neighbours are listed, so longer bonds may be left out. HSE06 often makes so wide a gap too narrow, by a few tenths of an eV or, in the widest, by over 2 eV, so levels may lie further from one edge or both than is given, and one just inside the true gap may be missed. The edges' error also passes into the formation energies of charged states, and of those with a shallow or localised carrier.", "Another form of this crystal is 1 meV per atom lower, so this one may be unstable to a distortion that this supercell can't hold."], "on_the_method": {"known_error": "This sort of defect wasn't checked systematically, but donors' levels deeper than 0.1 eV were 0.4 eV from measured ones on average, and anion vacancies' 0.6 eV; formation energies were 0.5 eV off for Schottky and Frenkel pairs, nearly all in halides, and a like calculation of neutral oxygen vacancies was 0.8 eV off."}}, "run_times": {"this_property": ["Our DFT code, r²SCAN single point, 2 runs (16 atoms): 13 s (24 k-points) and 29 s (96 k-points) on 4 vCPUs (Intel Xeon 6975P-C).", "Our DFT code, r²SCAN single point with band energies, 3 runs (16 atoms): from 15 s (24 k-points, bands at 4 k-points) to 53 s (54 k-points, bands at 4 k-points) on 4 vCPUs (Intel Xeon), summing to 2.0 min.", "Our DFT code, HSE06 single point (16 atoms, 36 k-points): 1.8 min on 16 vCPUs (AMD EPYC).", "Our DFT code, r²SCAN DFPT Γ-point phonons, permittivity and Born charges with their ground state (16 atoms, 36 k-points, further k-points of its own for the field's response): 73 s on 16 vCPUs (AMD EPYC).", "pydefect, finite-size charge corrections, 25 runs: 2 to 4 s each on 4 vCPUs, summing to 58 s.", "Its runs, timed or not, include those on the perfect crystal, and any on an element, but not those behind its hull of competing phases."]}}